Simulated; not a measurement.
{"formula": "RbAgAuBr6", "space_group": "P1", "property": "orbital make-up of the electronic states", "method": {"name": "r²SCAN+rVV10, with Löwdin's projections of the states", "program": "our DFT code", "known_error": "In our tests on 61 crystals, our DFT code and VASP agreed within 0.05 eV on a centre and 1 point on a share nine times in ten, but another choice of orbitals often changes a share by 10 to 60% of itself, and typically moves a centre by 0.1 eV, or by 0.3 for an early metal's d and 0.7 for a metal's p."}, "notes": ["Our DFT code projects the states on free atoms' orbitals, made orthogonal by Löwdin's method, and our own script averages over energy, so counts and shares are approximate.", "A shell's centre is the mean energy of the middle 80% of its filled states, over all its element's atoms, and its marks are the means around their 10% and 90% points. Its count includes its share of the bonds, so a formally empty shell has one too.", "Energies are from the valence-band top, and states are counted down to −12 eV, or −17 for Rb 4p and Br 4p. A shell may have gaps between its marks, so its centre is a mean and needn't be a level. Weight in a distant band can pull a mark far out, and the centre too.", "The shares of the highest filled and the lowest empty state are means over any states that are degenerate with them. Those within 0.3 eV can differ, since a flatter band nearby can outweigh that state.", "The rest of the states lies in shells that aren't named, such as most elements' outer s, or in no orbital, as between the atoms. Most metals' empty p shells aren't projected on, so their neighbours' counts and shares take in part of that weight.", "These states are calculated without spin–orbit coupling, which would split Au 5d, Br 4p and Rb 4p.", "The remaining notes are on the crystal's structure and ground state.", "r²SCAN+rVV10 can choose the wrong magnetic order, or give one to a crystal that really has none."], "caution": "The crystal's structure or ground state is in some doubt; see the notes after the results.", "values": {"filled_shells": {"Rb 4p": {"electrons_per_atom": 6.0, "centre_eV": -9.74, "lower_mark_eV": -9.8, "upper_mark_eV": -9.7}, "Ag 4d": {"electrons_per_atom": 9.6, "centre_eV": -3.49, "lower_mark_eV": -4.5, "upper_mark_eV": -1.6}, "Au 5d": {"electrons_per_atom": 9.2, "centre_eV": -4.23, "lower_mark_eV": -5.8, "upper_mark_eV": -1.9}, "Br 4p": {"electrons_per_atom": 5.4, "centre_eV": -2.01, "lower_mark_eV": -4.7, "upper_mark_eV": -0.7}}, "shares_within_0.3_eV_of_the_valence_band_top_percent": {"Br 4p": 77, "Ag 4d": 20, "Au 5d": 1, "the rest": 2}, "shares_within_0.3_eV_of_the_conduction_band_bottom_percent": {"Br 4p": 71, "Ag 4d": 24, "Au 5d": 3, "the rest": 2}, "shares_of_the_highest_filled_state_percent": {"Br 4p": 78, "Ag 4d": 20, "Au 5d": 1, "the rest": 1}, "shares_of_the_lowest_empty_state_percent": {"Br 4p": 71, "Ag 4d": 23, "Au 5d": 4, "the rest": 3}, "other_spins_edge_below_the_valence_band_top_eV": 0.4, "other_spins_edge_above_the_conduction_band_bottom_eV": 0.65, "top_and_bottom_have_opposite_spins": true}, "structure": {"cell": {"a": 6.516, "b": 7.033, "c": 7.461, "alpha": 85.12, "beta": 102.17, "gamma": 116.44}, "sites": [["Rb", "1a", 0, 0, 0], ["Ag", "1a", 0.7783, 0.3787, 0.2506], ["Au", "1a", 0.4267, 0.4544, 0.5515], ["Br", "1a", 0.1573, 0.5938, 0.1414], ["Br", "1a", 0.408, 0.1488, 0.393], ["Br", "1a", 0.4561, 0.7416, 0.7303], ["Br", "1a", 0.5789, 0.1836, -0.058], ["Br", "1a", 0.821, 0.6751, 0.4878], ["Br", "1a", 1.0227, 0.2402, 0.5873]], "relaxed_in": "r²SCAN+rVV10", "starting_structure": "a calculated one from the Alexandria database"}, "ground_state": {"method": "r²SCAN+rVV10", "program": "our DFT code", "energy_above_hull_meV_per_atom": 82, "magnetic_order": "ferromagnetic", "kind_of_order_is_decided_in_this_method": false}, "notes_on_the_results": {"notes": ["The highest energy at which Rb 4p holds most of the states is −9.66 eV, and the next band begins 3.70 eV above that.", "The remaining notes are on the crystal's structure and ground state.", "The crystal's relaxation moved far from the starting structure.", "The magnetic order is undecided, since the lowest states are too close to rank with confidence.", "The gap depends on the order: in r²SCAN+rVV10 and on the same k-points, another state, with opposed spins and no net moment, has a gap that is 0.09 eV wider.", "In r²SCAN+rVV10, a gap as narrow as this crystal's is often half the real one, or less."]}, "run_times": {"this_property": ["Our DFT code, r²SCAN+rVV10 single point with density of states (9 atoms, 100 k-points, 720-point k-mesh for the density of states, spin-polarised): 4.3 min on 16 vCPUs (Intel Xeon)."]}}